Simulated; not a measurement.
{"formula": "Cu2GeF8", "space_group": "C2/m", "property": "band gap and magnetic moments under pressure", "method": {"name": "r²SCAN+rVV10, from cells of slightly less and more volume with the shape and atoms relaxed, at 0 K", "program": "dft", "known_error": "In our tests of r²SCAN on nine mostly stiff crystals without moments, the gap's dE/d ln V was on average 1.0 eV from the measured one and its dE/dP 7 meV per GPa, though a soft crystal's error per GPa can be many times that, and those tests say nothing of a magnet's slopes."}, "notes": ["Its molecules, chains or layers are only weakly bound to one another, so the modulus, and any slope per GPa, is rough.", "The remaining notes are on the crystal's structure and ground state.", "Without a U, the gap in r²SCAN+rVV10 of a compound with moments on an open d shell can be several times too narrow.", "r²SCAN+rVV10 can choose the wrong magnetic order, or give one to a crystal that really has none."], "caution": "Some of these results are doubtful; see the notes after them.", "structure": {"cell": {"a": 7.805, "b": 7.155, "c": 4.712, "beta": 103.18}, "sites": [["Cu", "4i", 0.3207, 0, 0.5244], ["Ge", "2a", 0, 0, 0], ["F", "4i", 0.1646, 0, 0.783], ["F", "4i", 0.4468, 0, 0.2369], ["F", "8j", 0.1261, 0.1707, 0.2403]], "relaxed_in": "r²SCAN+rVV10", "starting_structure": "a calculated one from the Alexandria database"}, "values": {"gap_slope_with_pressure_meV_per_GPa": null, "gap_slope_with_log_volume_eV": null, "least_direct_gap_slope_with_log_volume_eV": 0.88, "log_moment_slope_with_log_volume": 0.08, "hydrostatic_bulk_modulus_GPa": 33.3}, "ground_state": {"method": "r²SCAN+rVV10", "program": "dft", "energy_above_hull_meV_per_atom": 84, "band_gap_eV": 1.81, "magnetic_order": "antiferromagnetic"}, "notes_on_the_results": {"notes": ["With 2% less and more volume (steps of 0.02 in ln V), and the shape and atoms relaxed, in the same magnetic order, the pressure changes by +0.73 and −0.60 GPa, which is a bulk modulus of 33.3 GPa. Each 1% of volume changes a by −0.14%, b by 0.78% and c by 0.31%, and the angles too.", "The r²SCAN+rVV10 gap changes by −35 meV when squeezed and by +7 meV when stretched. Those make no single slope, as the top of the valence bands moves to another k-point when stretched. The squeezed side alone gives a dE/d ln V of 1.73 eV and the stretched side 0.33, and neither counts as a result.", "The least direct gap changes by −20 meV when squeezed and by +15 meV when stretched, so its dE/d ln V is 0.88 eV and its dE/dP is −26.4 meV per GPa.", "The integral of the spin density's size, which is 0.19 μB per atom, changes by −0.17% when squeezed and by +0.16% when stretched, so d ln m/d ln V is 0.08.", "Its elastic constants didn't settle whether the structure is mechanically stable, and these results are for it with its symmetry kept.", "A slope of under 1 eV in the volume is within the method's error, so even its sign is unsure."]}, "run_times": {"this_property": ["r²SCAN+rVV10 relaxation in a fixed cell, 9 runs (22 atoms, 147 k-points, spin-polarised): from 16 s (1 step) to 50 s (6 steps) on 16 vCPUs, summing to 5.1 min.", "r²SCAN+rVV10 single point with band energies, 3 runs (22 atoms, 147 k-points, spin-polarised): from 19 s (bands at 53 k-points) to 27 s (bands at 52 k-points) on 16 vCPUs (AMD EPYC), summing to 68 s.", "Together these used 1.7 vCPU-hours."]}}